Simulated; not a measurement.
{"formula": "CdZnO2", "space_group": "P2_1", "property": "refractive index and optical absorption", "method": {"name": "r²SCAN by independent particles, moved to HSE06's gap, without excitons, local fields, phonons or spin–orbit coupling", "program": "dft", "known_error": "In our tests on 54 crystals with direct gaps over 1.2 eV, it missed the refractive index measured below the gap by 3% on average, while Abbe numbers were about a quarter too high, and absorption near the edge was often only half the measured."}, "notes": ["The onsets share the error of HSE06's gap. In our tests on 31 oxides and halides of Zn, Cd, Ga, In, Ge, Sn or Sb, HSE06's gap was nearly always narrower than the measured one, by 0.55 eV on average.", "The remaining notes are on the crystal's structure and ground state.", "The gap of an oxide of Zn, Cd, In or tetravalent Sn in r²SCAN is often half the real one."], "caution": "Some of these results are doubtful; see the notes after them.", "values": {"refractive_index_at_long_wavelengths": 2.22, "electronic_permittivity": 4.94, "refractive_index_at_589_nm": 2.32, "refractive_index_at_589_nm_by_polarisation": {"perpendicular to the ab plane": 2.3, "along b": 2.31, "along a": 2.36}, "birefringence_at_long_wavelengths": 0.043, "birefringence_at_589_nm": 0.068, "abbe_number": null, "onset_of_direct_absorption_at_1_per_μm_eV": 1.51, "onset_above_band_gap_eV": 0.1, "onset_of_direct_absorption_at_10_per_μm_eV": 2.56, "direct_absorption_at_589_nm_per_μm": 7.6, "efficiency_of_an_ideal_solar_cell_0.5_μm_thick_by_direct_absorption_percent": 29.4}, "structure": {"cell": {"a": 3.071, "b": 5.364, "c": 6.122, "beta": 96.92}, "sites": [["Cd", "2a", 0.0382, 0, 0.1223], ["Zn", "2a", 0.3167, 0.9695, 0.5982], ["O", "2a", 0.2306, 0.3342, 0.5809], ["O", "2a", 0.459, 0.8204, 0.8863]], "relaxed_in": "r²SCAN", "starting_structure": "a calculated one from the Alexandria database"}, "ground_state": {"method": "r²SCAN", "program": "dft", "energy_above_hull_meV_per_atom": 94, "magnetic_order": "none"}, "notes_on_the_results": {"notes": ["Every transition is moved up by 0.91 eV, which makes the least direct gap 1.41 eV, as in HSE06. That is also its band gap, to within 0.02 eV.", "The transition across r²SCAN's least direct gap, at Γ, is forbidden or nearly so: its Kane energy 2|p|²/m is under 0.01 eV. The first transition at that point whose mean Kane energy is 1 eV or more lies 0.10 eV higher.", "Some polarisation reaches 1 per μm at 1.47 eV, and at 1.67 eV all of them do, a spread of 0.20 eV. The first polarisation lies at 5° from c and the last nearly perpendicular to the bc plane, 89° apart.", "Light of 589 nm lies above the direct gap, so the index there is the real part of a complex one, which we haven't tested and which can change fast with the wavelength. The mean index doesn't rise from 656 nm to 486, where it is 2.39 and 2.25, so it has no Abbe number.", "Sunlight (AM1.5G) offers 32.7 mA/cm² above the band gap of 1.40 eV, of which a film 500 nm thick on a mirror, with no reflection at its front, absorbs 28.9. With only the radiative loss of a perfect absorber with that gap, a film's efficiency would be 29.4%. That is as uncertain as the absorption near the edge.", "The shift exceeds the gap that it corrects, so the strength of the absorption near the edge is uncertain.", "The remaining notes are on the crystal's structure and ground state.", "Another structure of this formula, one from Alexandria in space group Pna2_1, lies 53 meV per atom below the crystal."]}, "run_times": {"this_property": ["HSE06 single point with band energies (8 atoms, 144 k-points, bands at 4 k-points): 18 s on 16 vCPUs (AMD EPYC).", "r²SCAN single point with independent-particle optics (8 atoms, 350 k-points, 175-point k-mesh for the optics, 67 bands, k·p interpolation between the k-points): 32 s on 4 vCPUs (AMD EPYC).", "r²SCAN single point with independent-particle optics (8 atoms, 350 k-points, 1 k-point for the optics, 11 empty bands): 22 s on 4 vCPUs (AMD EPYC).", "Together these used 8.4 vCPU-minutes."]}}